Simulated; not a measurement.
{"material": "amorphous SiO₂/largely crystalline HfO₂ with an oxide layer of 75% Al and 25% Ge", "family": "dipole layers between amorphous silica and largely crystalline hafnia", "design": {"dopant": "Ge", "codopant": "Al", "share": 75}, "added_cations_1e14_per_cm2": {"Al": 5.44, "Ge": 1.81}, "method": "Learned potentials made this structure. NEP89 quenched the two films, and PET-MAD relaxed them, and then, with every mass set to 25 u, melted the middle of the stack at 5000 K, held it at 3200 K for 4.5 ps, cooled it to 1400 K in 9 ps and then to 100 K, and relaxed it. r²SCAN at 500 eV (PAW, Γ point, dipole correction) then relaxed it for up to 12 steps, towards 0.12 eV/Å. Atoms tagged 0 stayed where the potentials put them, and those tagged 2 moved as one body. The undoped stacks' and crystalline oxides' values were calculated beforehand in the DFT code, with the same PAW files. A threshold shift is the vacuum step of a blank, which is the same stack with a layer of HfO₂, less this stack's.", "check_against_measurements": "This method missed its check: for six elements, differences between mean shifts were 0.32 V off, where 0.25 was allowed and predicting no change gives 0.44. That supports a large change's direction, and not its size. The other quantities are unchecked. Measured with Al alone, in other stacks: +40 mV for each 10¹⁴/cm² (Suarez-Segovia et al., IEEE Electron Device Letters), and +0.12 V for 0.56 nm of its oxide (Zheng et al., IEEE Transactions on Electron Devices, 2022). No measured shift was compared for Ge.", "limits": "There is no silicon channel, gate metal or fixed charge, and the layer was put at the interface by hand. The potentials have no explicit long-range electrostatics. PET-MAD's energies favour large dipoles more than r²SCAN's do, so it probably exaggerates differences between layers. The slab's free faces can set its gap. The melt's height is fixed by an assumed volume for each oxide, which the added thickness mostly repeats.", "note": "This is one small glass. Its step scatters from glass to glass by 0.6 to 1.2 V, depending on the layer, so only the mean of many is a prediction. A state's shares are as the DFT code divides it among the atoms, and another division would give other shares.", "zero_of_the_shifts": "The blank only adds HfO₂ to HfO₂, which should shift nothing, yet its vacuum step lies 0.26 ± 0.05 V from that of the stack with no layer, for an unknown cause. So the zero of these shifts is unsure by about that much, and those from the blank were mostly more negative than the measured ones.", "threshold_shift_of_all_cells_V": {"mean": 0.224, "standard_error": 0.083, "cells": 125, "mean_from_the_stack_with_no_layer": 0.476}, "left_out_of_the_mean_because": "the gap was under 0.2 eV", "r2SCAN": {"vacuum_step_hafnia_less_silica_eV": 0.052, "slab_gap_eV": 0.019, "highest_filled_state_shares": {"O": 0.94, "Si": 0.0, "Hf": 0.04, "Ge": 0.0, "Al": 0.02}, "lowest_empty_state_shares": {"O": 0.51, "Si": 0.04, "Hf": 0.0, "Ge": 0.45, "Al": 0.0}, "threshold_shift_V": -1.342, "largest_force_left_eV_per_angstrom": 0.104, "dopants": {"Al": {"effective_coordination_number": 4.4, "oxygen_bond_angstrom": 1.805, "share_of_its_oxygens_on_Si": 0.41, "share_of_its_oxygens_on_Hf": 0.59}, "Ge": {"effective_coordination_number": 3.54, "oxygen_bond_angstrom": 1.805, "share_of_its_oxygens_on_Si": 0.71, "share_of_its_oxygens_on_Hf": 0.0}}, "Si_O_Si_bridges": 40, "oxygens_on_one_Si": 16, "O_O_bonds": 0}, "structure_from_the_learned_potentials": {"cell_angstrom": [10.5, 10.5, 29.0], "elements": "O Si O Si O O O Si Si Si Si O O O O O O O Si O O O O O O O O Si Si O O O Si Si Si Si O O O O O Si O Si Si O O Si O O O Si Si Si O O Si O O O O O O O O O O Si Si O O Si O O O Hf Hf O O O O Hf Hf O O Hf O O O Hf Hf O Hf O O O O O O Hf Hf Hf O Hf Hf O O O O O O O O O Hf Hf Hf O O O O Hf Hf O O O Hf O O Hf O Hf Hf O Hf O O O O Hf O O O O O O Ge O O O Al Ge Al O Al O Al Al O O O O Al O O", "tags": "000111001000100001110011001000101100001100001110000111111100111110111110122111221122221221111121112222111211111111122221222222111121212122122222111111111111111111111", "positions_angstrom": [[5.39, 8.342, 5.939], [2.246, 3.444, 6.023], [2.34, 6.485, 8.007], [3.618, 8.931, 11.021], [7.858, 7.761, 12.051], [9.425, 1.802, 12.458], [1.194, 2.421, 5.305], [0.856, 8.887, 6.521], [7.691, 6.655, 10.846], [4.861, 2.137, 6.637], [2.404, 6.354, 6.378], [0.125, 1.775, 7.63], [9.816, 0.643, 10.234], [1.341, 10.381, 6.084], [5.27, 7.155, 8.254], [6.27, 3.005, 6.649], [5.158, 4.375, 8.498], [3.063, 3.809, 9.858], [2.285, 1.184, 11.116], [3.661, 5.026, 12.058], [3.773, 2.955, 5.73], [7.704, 4.504, 8.533], [1.193, 0.391, 12.032], [1.089, 4.706, 11.431], [3.962, 6.274, 6.009], [1.108, 8.76, 8.119], [2.514, 8.121, 10.149], [6.443, 4.4, 7.502], [5.823, 9.786, 6.552], [7.312, 9.922, 5.964], [7.566, 1.847, 9.282], [1.628, 7.661, 5.783], [3.758, 6.838, 16.085], [6.7, 3.664, 14.671], [0.986, 2.712, 8.61], [5.941, 8.342, 9.11], [6.418, 5.698, 6.51], [5.719, 9.681, 8.181], [3.43, 0.062, 10.894], [9.497, 9.65, 12.464], [4.353, 1.982, 8.188], [0.433, 1.247, 6.127], [5.031, 0.62, 6.079], [8.786, 10.09, 6.516], [9.153, 2.299, 13.994], [5.099, 8.601, 10.467], [3.516, 8.406, 12.544], [1.553, 7.498, 9.02], [9.752, 8.802, 6.253], [9.444, 0.815, 5.665], [1.853, 4.984, 5.688], [2.589, 4.06, 11.408], [0.014, 5.192, 10.304], [7.799, 9.378, 12.116], [8.069, 3.457, 13.793], [2.649, 2.514, 11.99], [10.125, 0.543, 11.798], [5.466, 3.191, 10.684], [0.121, 3.906, 9.257], [8.699, 10.322, 8.132], [7.591, 10.033, 10.629], [7.371, 7.618, 9.534], [3.672, 7.658, 19.26], [0.394, 6.612, 9.637], [1.654, 1.688, 9.708], [2.088, 3.343, 7.622], [9.012, 5.625, 10.806], [8.359, 0.482, 9.543], [4.473, 3.214, 9.329], [6.466, 5.678, 11.145], [5.953, 2.211, 14.976], [5.295, 6.881, 6.653], [9.275, 8.572, 14.992], [7.754, 0.544, 23.691], [7.426, 9.294, 21.877], [4.786, 5.913, 19.482], [9.006, 9.916, 16.402], [2.647, 0.523, 16.07], [10.195, 0.549, 23.64], [4.897, 9.3, 21.681], [1.187, 9.13, 18.031], [2.453, 4.075, 17.926], [1.063, 4.044, 22.166], [2.503, 4.042, 23.693], [4.944, 7.548, 23.639], [8.9, 5.794, 23.266], [8.507, 2.895, 19.06], [7.754, 4.044, 23.695], [2.176, 2.294, 21.878], [10.24, 2.124, 19.364], [7.677, 7.281, 18.617], [3.752, 5.6, 17.187], [7.244, 4.021, 18.052], [0.759, 0.5, 20.128], [2.504, 0.543, 23.692], [2.946, 3.1, 16.119], [7.084, 10.054, 16.101], [9.411, 0.403, 18.409], [7.426, 2.295, 21.879], [3.648, 5.793, 23.267], [3.649, 9.292, 23.266], [6.313, 4.045, 22.167], [8.787, 5.509, 18.375], [10.34, 5.847, 19.572], [10.2, 9.304, 19.41], [2.176, 9.294, 21.878], [6.247, 5.833, 18.164], [6.142, 7.506, 20.128], [1.512, 8.902, 14.562], [0.707, 2.831, 17.651], [3.098, 6.448, 14.626], [0.685, 4.009, 20.007], [3.277, 2.118, 18.432], [6.1, 4.062, 20.006], [4.841, 2.422, 19.569], [1.062, 0.544, 22.167], [8.9, 2.294, 23.268], [10.195, 4.049, 23.636], [10.149, 2.301, 21.682], [1.015, 7.567, 20.009], [7.754, 7.544, 23.692], [1.064, 7.544, 22.164], [8.899, 9.294, 23.267], [2.504, 7.542, 23.69], [10.148, 9.303, 21.681], [10.147, 5.803, 21.681], [5.062, 9.279, 19.415], [8.477, 1.106, 14.856], [5.754, 0.598, 20.06], [4.373, 1.504, 16.488], [2.176, 5.792, 21.878], [1.227, 1.974, 15.927], [6.313, 7.544, 22.166], [0.312, 0.183, 16.0], [6.313, 0.543, 22.166], [4.521, 10.254, 17.731], [7.426, 5.793, 21.88], [10.195, 7.549, 23.637], [6.365, 8.701, 18.043], [3.649, 2.293, 23.268], [4.898, 2.3, 21.684], [4.944, 4.048, 23.639], [4.944, 0.545, 23.638], [4.897, 5.802, 21.683], [5.783, 2.538, 17.792], [5.765, 4.494, 13.686], [2.346, 7.615, 13.572], [3.581, 4.312, 19.582], [0.794, 7.298, 12.821], [1.341, 5.895, 18.173], [6.648, 0.53, 14.662], [7.57, 3.482, 10.103], [2.06, 7.591, 18.424], [7.195, 4.236, 16.092], [5.533, 9.271, 16.47], [5.117, 7.652, 15.927], [10.398, 8.52, 13.737], [1.747, 9.504, 16.297], [2.687, 7.926, 16.722], [0.079, 2.775, 14.56], [4.969, 0.004, 15.22], [8.992, 7.562, 20.062], [5.367, 4.656, 12.023], [9.096, 8.427, 17.752], [6.902, 10.132, 13.154]]}, "structure_after_r2SCAN": {"cell_angstrom": [10.5, 10.5, 29.0], "elements": "O Si O Si O O O Si Si Si Si O O O O O O O Si O O O O O O O O Si Si O O O Si Si Si Si O O O O O Si O Si Si O O Si O O O Si Si Si O O Si O O O O O O O O O O Si Si O O Si O O O Hf Hf O O O O Hf Hf O O Hf O O O Hf Hf O Hf O O O O O O Hf Hf Hf O Hf Hf O O O O O O O O O Hf Hf Hf O O O O Hf Hf O O O Hf O O Hf O Hf Hf O Hf O O O O Hf O O O O O O Ge O O O Al Ge Al O Al O Al Al O O O O Al O O", "tags": "000111001000100001110011001000101100001100001110000111111100111110111110122111221122221221111121112222111211111111122221222222111121212122122222111111111111111111111", "positions_angstrom": [[5.39, 8.342, 5.939], [2.246, 3.444, 6.023], [2.34, 6.485, 8.007], [3.615, 8.934, 11.016], [7.802, 7.703, 12.016], [9.404, 1.76, 12.336], [1.194, 2.421, 5.305], [0.856, 8.887, 6.521], [7.723, 6.613, 10.812], [4.861, 2.137, 6.637], [2.404, 6.354, 6.378], [0.125, 1.775, 7.63], [9.911, 0.484, 10.205], [1.341, 10.381, 6.084], [5.27, 7.155, 8.254], [6.27, 3.005, 6.649], [5.158, 4.375, 8.498], [3.097, 3.799, 9.882], [2.283, 1.172, 11.132], [3.68, 5.025, 12.04], [3.773, 2.955, 5.73], [7.704, 4.504, 8.533], [1.208, 0.377, 12.062], [1.109, 4.69, 11.432], [3.962, 6.274, 6.009], [1.108, 8.76, 8.119], [2.528, 8.118, 10.131], [6.443, 4.4, 7.502], [5.823, 9.786, 6.552], [7.312, 9.922, 5.964], [7.752, 1.936, 9.477], [1.628, 7.661, 5.783], [3.731, 6.84, 16.021], [6.724, 3.649, 14.624], [0.986, 2.712, 8.61], [5.941, 8.342, 9.11], [6.418, 5.698, 6.51], [5.719, 9.681, 8.181], [3.433, 0.065, 10.866], [9.468, 9.596, 12.432], [4.353, 1.982, 8.188], [0.433, 1.247, 6.127], [5.031, 0.62, 6.079], [8.786, 10.09, 6.516], [9.113, 2.292, 13.869], [5.107, 8.582, 10.472], [3.483, 8.417, 12.529], [1.553, 7.498, 9.02], [9.752, 8.802, 6.253], [9.444, 0.815, 5.665], [1.853, 4.984, 5.688], [2.6, 4.041, 11.431], [0.048, 5.177, 10.302], [7.784, 9.341, 12.095], [7.991, 3.417, 13.581], [2.681, 2.501, 12.0], [10.141, 0.468, 11.787], [5.55, 3.166, 10.627], [0.121, 3.906, 9.257], [8.699, 10.322, 8.132], [7.596, 9.993, 10.586], [7.362, 7.553, 9.511], [3.675, 7.652, 19.167], [0.392, 6.612, 9.654], [1.649, 1.714, 9.733], [2.088, 3.343, 7.622], [9.004, 5.53, 10.759], [8.434, 0.459, 9.574], [4.459, 3.203, 9.304], [6.57, 5.468, 11.056], [5.908, 2.23, 14.847], [5.295, 6.881, 6.653], [9.175, 8.616, 14.946], [7.752, 0.56, 23.61], [7.424, 9.31, 21.797], [4.802, 5.918, 19.428], [8.946, 9.979, 16.39], [2.612, 0.534, 15.964], [10.193, 0.565, 23.56], [4.895, 9.316, 21.601], [1.18, 9.154, 17.967], [2.417, 4.107, 17.878], [1.061, 4.06, 22.086], [2.501, 4.058, 23.612], [4.942, 7.564, 23.559], [8.898, 5.81, 23.186], [8.51, 2.916, 19.006], [7.752, 4.06, 23.615], [2.174, 2.31, 21.798], [10.244, 2.148, 19.314], [7.674, 7.288, 18.534], [3.722, 5.581, 17.074], [7.254, 4.028, 18.003], [0.753, 0.508, 20.034], [2.502, 0.559, 23.612], [2.898, 3.108, 16.026], [7.006, 10.118, 16.041], [9.378, 0.422, 18.333], [7.424, 2.311, 21.799], [3.646, 5.809, 23.187], [3.647, 9.308, 23.186], [6.311, 4.061, 22.087], [8.781, 5.522, 18.299], [10.331, 5.867, 19.5], [10.189, 9.319, 19.357], [2.174, 9.31, 21.798], [6.235, 5.835, 18.065], [6.145, 7.519, 20.039], [1.466, 8.913, 14.521], [0.69, 2.825, 17.564], [3.067, 6.438, 14.551], [0.709, 4.021, 19.888], [3.284, 2.119, 18.328], [6.103, 4.073, 19.914], [4.841, 2.435, 19.5], [1.06, 0.56, 22.087], [8.898, 2.31, 23.188], [10.193, 4.065, 23.556], [10.147, 2.317, 21.602], [1.008, 7.59, 19.925], [7.752, 7.56, 23.612], [1.062, 7.56, 22.084], [8.897, 9.31, 23.186], [2.502, 7.558, 23.61], [10.146, 9.319, 21.6], [10.145, 5.819, 21.601], [5.057, 9.289, 19.353], [8.417, 1.123, 14.732], [5.747, 0.612, 19.96], [4.318, 1.548, 16.469], [2.174, 5.808, 21.798], [1.186, 2.0, 15.84], [6.311, 7.56, 22.086], [0.27, 0.198, 15.932], [6.311, 0.559, 22.086], [4.47, 10.244, 17.658], [7.424, 5.809, 21.8], [10.193, 7.565, 23.557], [6.352, 8.715, 17.957], [3.647, 2.309, 23.188], [4.896, 2.316, 21.604], [4.942, 4.064, 23.559], [4.942, 0.561, 23.558], [4.895, 5.818, 21.602], [5.776, 2.549, 17.7], [5.787, 4.62, 13.747], [2.297, 7.63, 13.557], [3.583, 4.321, 19.493], [0.742, 7.292, 12.804], [1.334, 5.924, 18.098], [6.6, 0.55, 14.573], [7.343, 3.575, 10.065], [2.054, 7.612, 18.366], [7.337, 4.146, 16.009], [5.48, 9.269, 16.433], [5.08, 7.665, 15.831], [10.358, 8.491, 13.769], [1.715, 9.52, 16.258], [2.656, 7.93, 16.639], [0.023, 2.785, 14.444], [4.924, 0.005, 15.154], [8.99, 7.572, 19.971], [5.361, 4.717, 12.121], [9.081, 8.455, 17.661], [6.841, 10.091, 13.087]]}, "run_times": ["melt and quench of 2 cells with the learned potential PET-MAD, 64 runs (165 atoms): 2,256 to 6,742 s each on 4 vCPUs (AMD EPYC, Intel Xeon).", "r²SCAN relaxation, 128 runs (165 atoms): 96 to 715 s each on 16 vCPUs (AMD EPYC, Intel Xeon).", "HSE06 single point, 4 runs (165 atoms): 383 to 537 s each on 16 vCPUs (AMD EPYC)."]}